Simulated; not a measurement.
{"formula": "Hf2TeS6", "space_group": "C2/m", "property": "lattice thermal conductivity", "of": {"temperature_K": 600}, "method": {"name": "the phonons' Boltzmann equation with three-phonon, four-phonon and isotope scattering, and wave-like tunnelling between branches, on forces from r²SCAN+rVV10", "program": "The DFT code, phono3py 4.13 and FourPhonon 1.3, with our own scripts for the force constants", "known_error": "In our tests near 300 K, some in PBEsol, crystals that were too anharmonic for this method or had imaginary modes came out at 0.3 to 4 times the measured value."}, "notes": ["The crystal is taken as perfectly ordered, and any mixing of its elements on one kind of site, as in a solid solution, would usually lower the conductivity, and greatly if their masses differ widely.", "Wavevectors q are in the reciprocal axes of the conventional cell.", "The values leave out spin–orbit coupling.", "The remaining notes are on the crystal's structure and ground state.", "The gap in r²SCAN+rVV10 is typically 20 to 30% too narrow, by our tests."], "caution": "Some of these results are doubtful; see the notes after them.", "structure": {"cell": {"a": 16.123, "b": 3.676, "c": 7.354, "beta": 102.36}, "sites": [["Hf", "4i", 0.3307, 0, 0.6625], ["Te", "2a", 0, 0, 0], ["S", "4i", 0.1673, 0, 0.0951], ["S", "4i", 0.1698, 0, 0.5785], ["S", "4i", 0.4932, 0, 0.7389]], "relaxed_in": "r²SCAN+rVV10", "starting_structure": "a calculated one from the Alexandria database"}, "values": {"conductivity_W_per_m_K": null}, "ground_state": {"method": "r²SCAN+rVV10", "program": "dft", "energy_above_hull_meV_per_atom": 71, "magnetic_order": "none"}, "notes_on_the_results": {"notes": ["The conductivity isn't settled, since at 600 K the calculated widths of its phonons are on average 12.4% of their frequencies, and we trust this perturbation theory only up to 8%. The fitted force constants give no imaginary phonon.", "The solution itself came to 1.87 W/(m K), as a mean over directions. That and the figures below may be far off, and count as no values. In our tests, crystals that were too anharmonic mostly came out at 0.4 to 0.9 times their measured conductivities, but CuI at 4 times. The force constants were fitted to the forces in 158 randomly displaced supercells, with Born charges found by perturbation theory with r²SCAN.", "By direction, the solution came to 1.49 W/(m K) along a, 2.59 along b and 1.16 along c, and its principal values are 0.62, 2.41 and 2.59. The lowest lies 33° from c. The lowest isn't settled, since much of it is tunnelling between modes, which this method overestimates across weakly bound layers or chains.", "The heat capacity is 1.71 MJ/(m³ K). In displacements as large as classical thermal motion's, the cubic forces are 24% of the harmonic ones. The strongest bonds set that figure, which says little of a loosely held atom. Over all the modes, most of which carry little heat, the phonons' widths are on average 12.4% of their frequencies. Four-phonon collisions make 23% of the scattering of those that carry the heat.", "Half of the heat is carried by phonons below 34 cm⁻¹, and nine tenths below 114, in a spectrum that reaches 328. Half is carried by free paths of over 17 nm, in modes that hold 1.1% of the heat capacity. Half is carried by phonons that are faster than 2.6 km/s, and half by those that live longer than 7.0 ps. These medians follow whichever modes still carry the heat, so more scattering can raise them.", "By frequency, in steps of 20 cm⁻¹ from zero, the shares of the heat are 24, 32, 13, 8, 8, 7 and 4%, with 5% above 140. By branch, counted from the lowest at each wavevector, the first 6 carry 22, 29, 11, 3, 6 and 9%, and the other 21 together 19%.", "These are the 8 modes with the largest shares of the heat on this mesh of 918 wavevectors, each with its number of equivalent wavevectors, its frequency, speed and lifetime, and their joint share: branch 2 at q = (1/3, 0, −1/9), ×2, 12 cm⁻¹, 3.3 km/s, 77 ps, 4.7%; branch 2 at q = (0, 1/17, 0), ×2, 17 cm⁻¹, 3.0 km/s, 65 ps, 2.7%; branch 2 at q = (0, 0, 1/9), ×2, 12 cm⁻¹, 2.8 km/s, 68 ps, 2.3%; branch 2 at q = (0, 1/17, 1/9), ×4, 21 cm⁻¹, 2.9 km/s, 29 ps, 1.9%; branch 2 at q = (1/3, 1/17, −1/9), ×4, 19 cm⁻¹, 2.7 km/s, 28 ps, 1.8%; branch 2 at q = (1/3, 1/17, 0), ×4, 24 cm⁻¹, 2.9 km/s, 21 ps, 1.6%; branch 2 at q = (1/3, 0, 0), ×2, 18 cm⁻¹, 2.8 km/s, 34 ps, 1.6%; branch 2 at q = (1/3, 0, −2/9), ×2, 16 cm⁻¹, 3.1 km/s, 42 ps, 1.5%. The modes nearest Γ also stand for the longer waves that the mesh misses, so their shares, and those of the lowest frequencies, depend on the mesh. The four-phonon rates are sampled at random, so the lifetime and share of a mode that is scattered mostly that way can be far off.", "It would be 41% higher without four-phonon scattering, the same with one isotope of each element, and 1% lower by relaxation times, which treat every collision as resisting the flow. Tunnelling between modes gives 17% of it, or 0.32 W/(m K), which is left out of the shares of the heat above. Our own correction for the longest sound waves, which phono3py's mesh samples poorly, gives 10% of the conductivity. In grains of 100 nm, whose walls scatter every phonon, it is 1.49 W/(m K), or 80% as much. That includes 0.32 W/(m K) of tunnelling, which was calculated again with the walls' scattering added to the modes' widths. Of the heat in those grains, tunnelling aside, half is carried below 45 cm⁻¹ and nine tenths below 125, and the lowest three branches carry 53%. Tunnelling isn't calculated again for the mean values without four-phonon scattering and with one isotope of each element, but is held at 0.32 W/(m K).", "By the fitted force constants, the lowest optical mode at Γ is 44 cm⁻¹, moving the atoms mostly along b, with 79% of its kinetic energy on Te and 18% on Hf; and the lowest mode of the waves that double the cell, at q = (1, 0, 1/2), is 17 cm⁻¹, moving the atoms mostly along b, with 55% of its kinetic energy on Hf, 26% on S and 20% on Te. Under 40 cm⁻¹ the fit can be off by tens of cm⁻¹, and can hide a weak instability. A mode can be low because its atoms are heavy, so these shares needn't show which atom is held most loosely.", "At 600 K its phonons are strongly damped. Heat then also shifts their frequencies, which is left out, and can change the value by a third or more.", "A separate calculation of its harmonic spectrum, by frozen waves, found no imaginary mode at its own wavevectors."]}, "run_times": {"this_property": ["Drawing of randomly displaced supercells: 1 s on 4 vCPUs (Intel Xeon).", "r²SCAN+rVV10 single point, 134 runs: from 7 s (27 atoms, 12 k-points) to 25 s (45 atoms, 18 k-points) on 16 vCPUs (AMD EPYC), summing to 27 min.", "r²SCAN+rVV10 single point, 28 runs (27 atoms): from 16 s (2×2×2 k-mesh) to 26 s (10 k-points) on 4 vCPUs (AMD EPYC), summing to 9.1 min.", "r²SCAN DFPT permittivity and Born charges with their ground state (9 atoms, 80 k-points, further k-points of its own for the field's response): 30 s on 16 vCPUs (AMD EPYC).", "phono3py and FourPhonon, phonon Boltzmann transport with three-phonon scattering and randomly sampled four-phonon processes, after a fit of force constants to given forces (9 atoms, 918 three-phonon q-points): 4.3 min on 16 vCPUs (AMD EPYC).", "Together these used 9.2 vCPU-hours."]}}